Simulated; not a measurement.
{"formula": "Ti3Fe4P4", "space_group": "Immm", "property": "altermagnetism and spin splitting", "method": {"name": "r²SCAN", "program": "dft", "known_error": "Its classing of a given order agreed with a second analysis for all 137 antiferromagnets in our tests, so it is as sure as the calculated order and structure."}, "notes": ["The remaining notes are on the crystal's structure and ground state.", "r²SCAN puts the magnetic metals Cr, Fe and Co too low in energy beside many of their compounds, so one that has been made can seem unstable, most of all where that element is among its competing phases.", "r²SCAN can give a metal moments that are too large, or that the real one lacks, and can choose the wrong order."], "caution": "The crystal's structure or ground state is in some doubt; see the notes after the results.", "structure": {"cell": {"a": 3.571, "b": 6.338, "c": 11.825}, "sites": [["Ti", "2a", 0, 0, 0], ["Ti", "4j", 0.5, 0, 0.3823], ["Fe", "8l", 0, 0.3028, 0.3245], ["P", "4h", 0, 0.206, 0.5], ["P", "4i", 0, 0, 0.2211]], "relaxed_in": "r²SCAN", "starting_structure": "a calculated one from the Alexandria database"}, "values": {"is_altermagnet": false, "largest_spin_moment_within_a_sphere_μB": 1.13, "best_other_order_less_best_altermagnet_meV_per_magnetic_atom": -15}, "ground_state": {"method": "r²SCAN", "program": "dft", "energy_above_hull_meV_per_atom": 80, "magnetic_order": "antiferromagnetic"}, "notes_on_the_results": {"notes": ["In the calculated order, spins are parallel out to 2.50 Å, and opposed in half of the Fe–Fe pairs at 2.60 Å and in all at 3.57 Å. The real crystal's pattern can be another.", "It isn't an altermagnet, since a translation takes one spin's atoms to the other's, which makes the two spins' bands the same at every k-point. Of the orders that were searched, the best altermagnet lies 15 meV per Fe higher. That compares the best order of each sort on the structure and k-points of the search's rougher runs, and so leaves out what each gains by relaxing.", "The remaining notes are on the crystal's structure and ground state.", "In its magnetic order, a distortion strains the crystal by up to 0.3% and shifts atoms by up to 0.01 Å, which is averaged out in the structure that is given."]}}